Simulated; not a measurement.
{"formula": "FrIrF6", "space_group": "C2/m", "property": "Mössbauer parameters", "of": {"nucleus": "193Ir"}, "method": {"name": "r²SCAN", "program": "dft", "known_error": "These runs use the DFT code's usual PAW data, as the ground state did."}, "notes": ["The hyperfine field rests on the calculated magnetic order, leaves out its orbital and dipolar parts, which can be as large, and isn't given as a value. It has hardly been tested at this nucleus, and may be several times off.", "Spin–orbit coupling is left out, which can move the gradients at and beside Ir. In our tests it moved some heavy elements' by next to nothing, and Bi's in Bi₂Se₃ by over half.", "The gradients are those of the magnetic state, whose order, uneven filling of the orbitals or slight distortion can give a site a gradient or an asymmetry that the structure's symmetry forbids.", "The gradient at Ir depends on how its open d shell is filled, which spin–orbit coupling, left out here, can change. In our tests on four salts of Fe with nearly degenerate d orbitals, the splittings were mostly 1.6 to 3 times too large.", "The remaining notes are on the crystal's structure and ground state.", "Nearly all the compounds of Fr from which the hull is built are copies of like elements' compounds, so a missing competing phase is likelier than usual.", "The magnetic orders were compared without spin–orbit coupling, which is strong on Ir, and can change which is lowest.", "r²SCAN can choose the wrong magnetic order, or give one to a crystal that really has none."], "caution": "The crystal's structure or ground state is in some doubt; see the notes after the results.", "values": {"sites": {"Ir": {"isomer_shift_mm_per_s": -0.36, "quadrupole_splitting_mm_per_s": 7.03, "Vzz_1e21_V_per_m2": 45.5, "asymmetry": 0.08, "Vzz_axis": "at 44° to its shortest bond (to F)", "contact_hyperfine_field_T": null}}}, "structure": {"cell": {"a": 10.388, "b": 5.666, "c": 6.453, "beta": 124.61}, "sites": [["Fr", "2a", 0, 0, 0], ["Ir", "2d", 0, 0.5, 0.5], ["F", "4i", 0.4113, 0, 0.6903], ["F", "8j", 0.1453, 0.2694, 0.7163]], "relaxed_in": "r²SCAN", "starting_structure": "a guess, made by putting other elements into another crystal's structure, with its cell estimated from like compounds, by learned potentials and a fit to DFT's volumes"}, "ground_state": {"method": "r²SCAN", "program": "dft", "energy_above_hull_meV_per_atom": 0, "magnetic_order": "antiferromagnetic"}, "notes_on_the_results": {"notes": ["The parameters are for atoms at rest. Velocities are for the γ ray of 73 keV. The splitting has the sign of eQVzz, for the ground level's tabulated quadrupole moment Q of +751 mb (Stone, IAEA, INDC(NDS)-0833, 2021).", "At Ir the calculation gives a contact hyperfine field of size 83.5 T.", "By Löwdin's projections in the DFT code, Ir's d orbitals hold 6.40 electrons, and dxy + dx²−y² − (dxz + dyz)/2 − dz² is +0.58, with z along the axis of Vzz. These counts move charge from anions to cations, so they compare only between sites with like neighbours, and to about 0.03 electron. A positive imbalance makes Vzz more positive, but uneven p orbitals, which aren't counted, often outweigh it.", "The isomer shift is against Ir metal, from the density at the nucleus by a straight line that is fitted to the measured shifts of 7 sites. So few sites make the known error itself unsure, and five of them are complex ions, which we calculated in salts of our own choice.", "The remaining notes are on the crystal's structure and ground state.", "The crystal's relaxation began in space group R-3m with 8 atoms in the primitive cell, and didn't keep that symmetry.", "Without a U, the gap in r²SCAN of a compound with moments on an open d shell can be several times too narrow.", "By the formula's charges, its Ir has four 5d electrons, and in an octahedron spin–orbit coupling usually leaves such an ion with no moment (J = 0). So the real crystal may well have no moments on Ir, and no order of them. In our tests K₂OsBr₆ and Ba₂YIrO₆ kept their moments even with the coupling, though both are really non-magnetic (Warzanowski et al., doi:10.1103/PhysRevB.108.125120, 2023; and Hammerath et al., arXiv:1707.06027, 2017)."]}, "run_times": {"this_property": ["r²SCAN single point with electric field gradients (16 atoms, 140 k-points, spin-polarised): 22 s on 16 vCPUs (Intel Xeon).", "r²SCAN single point (16 atoms, 140 k-points, spin-polarised): 37 s on 16 vCPUs (Intel Xeon).", "Together these used 16 vCPU-minutes."]}}